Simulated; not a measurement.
{"formula": "Ca5Mg4Zn", "space_group": "P4/mmm", "property": "orbital make-up of the electronic states", "method": {"name": "r²SCAN, with Löwdin's projections of the states", "program": "our DFT code", "known_error": "In our tests on 61 crystals, our DFT code and VASP agreed within 0.05 eV on a centre and 1 point on a share nine times in ten, but another choice of orbitals often changes a share by 10 to 60% of itself, and typically moves a centre by 0.1 eV, or by 0.3 for an early metal's d and 0.7 for a metal's p."}, "notes": ["Our DFT code projects the states on free atoms' orbitals, made orthogonal by Löwdin's method, and our own script averages over energy, so counts and shares are approximate.", "A shell's centre is the mean energy of the middle 80% of its filled states, over all its element's atoms, and its marks are the means around their 10% and 90% points. Its count includes its share of the bonds, so a formally empty shell has one too.", "In our tests against measurement (in arXiv:1505.05245 and arXiv:2007.11150), r²SCAN put the d states of Zn and Cd 1.6 to 3.2 eV too high.", "Energies are from the Fermi level, and states are counted down to −17 eV. A shell may have gaps between its marks, so its centre is a mean and needn't be a level. Weight in a distant band can pull a mark far out, and the centre too.", "Densities of states are of both spins, and are converged to about 5%, except beside narrow peaks and in dips. Those at the Fermi level are averaged over about 0.1 eV, so beside a steep edge they take in its tail.", "The empty d shell of Ca is projected on for the shares, and not for the counts.", "The d shell of Ca is wide enough to take in part of the neighbours' states, so its weight at the Fermi level can be too high."], "caution": "Some of these results are doubtful; see the notes after them.", "structure": {"cell": {"a": 3.854, "c": 20.084}, "sites": [["Ca", "1a", 0, 0, 0], ["Ca", "2g", 0, 0, 0.2065], ["Ca", "2g", 0, 0, 0.4139], ["Mg", "2h", 0.5, 0.5, 0.1032], ["Mg", "2h", 0.5, 0.5, 0.3095], ["Zn", "1d", 0.5, 0.5, 0.5]], "relaxed_in": "r²SCAN", "starting_structure": "a calculated one from the Alexandria database"}, "values": {"filled_shells": {"Zn 3d": {"electrons_per_atom": 10.0, "centre_eV": -7.11, "lower_mark_eV": -7.2, "upper_mark_eV": -7.1}}, "states_at_the_fermi_level_per_eV_per_atom": 0.74, "mean_states_per_eV_per_atom_in_ranges_from_the_fermi_level": {"−1.5 to 0 eV": 0.6, "−0.3 to 0 eV": 0.85, "0 to 0.3 eV": 0.69, "0 to 1.5 eV": 0.61}, "shares_at_the_fermi_level_percent": {"Ca 3d": 53, "the rest": 47}, "states_at_the_fermi_level_per_eV_per_atom_of_its_element": {"Ca 3d": 0.79, "Zn 3d": 0.005}}, "ground_state": {"method": "r²SCAN", "program": "our DFT code", "energy_above_hull_meV_per_atom": 26, "magnetic_order": "none"}, "notes_on_the_results": {"notes": ["Within 1.5 eV of the Fermi level the density of states, per eV and atom and averaged over about 0.1 eV, is highest (0.91) at −0.25 eV. Within 1.5 eV of the Fermi level it is lowest (0.37) at the lower end of that range.", "The rest of the states lies in shells that aren't named, such as most elements' outer s, or in no orbital, as between the atoms. At the Fermi level it is so large that the named shells are a poor description. Most metals' empty p shells aren't projected on, so their neighbours' counts and shares take in part of that weight."]}, "run_times": {"this_property": ["Our DFT code, r²SCAN single point with density of states, 2 runs (10 atoms, 243 k-points, 1,156-point k-mesh for the density of states): 15 to 16 s each on 16 vCPUs (AMD EPYC).", "Of these, the runs added for the analysis of the shells (methods run: r²SCAN) used 4.3 vCPU-minutes.", "Of these, the runs added for the analysis of the Fermi level (methods run: r²SCAN) used 4.0 vCPU-minutes.", "A calculation may also rest on runs that weren't added for it."]}}